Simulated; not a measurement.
{"formula": "CaScPt2Ga", "space_group": "I-4m2", "property": "orbital make-up of the electronic states", "method": {"name": "r²SCAN, with Löwdin's projections of the states", "program": "our DFT code", "known_error": "In our tests on 61 crystals, our DFT code and VASP agreed within 0.05 eV on a centre and 1 point on a share nine times in ten, but another choice of orbitals often changes a share by 10 to 60% of itself, and typically moves a centre by 0.1 eV, or by 0.3 for an early metal's d and 0.7 for a metal's p."}, "notes": ["Our DFT code projects the states on free atoms' orbitals, made orthogonal by Löwdin's method, and our own script averages over energy, so counts and shares are approximate.", "A shell's centre is the mean energy of the middle 80% of its filled states, over all its element's atoms, and its marks are the means around their 10% and 90% points. Its count includes its share of the bonds, so a formally empty shell has one too.", "Energies are from the Fermi level, and states are counted down to −12 eV, or −17 for Sc 3d, Ga 4s and Ga 4p. A shell may have gaps between its marks, so its centre is a mean and needn't be a level. Weight in a distant band can pull a mark far out, and the centre too.", "Densities of states are of both spins, and are converged to about 5%, except beside narrow peaks and in dips. Those at the Fermi level are averaged over about 0.1 eV, so beside a steep edge they take in its tail.", "The rest of the states lies in shells that aren't named, such as most elements' outer s, or in no orbital, as between the atoms. Most metals' empty p shells aren't projected on, so their neighbours' counts and shares take in part of that weight.", "The empty d shell of Ca is projected on for the shares, and not for the counts.", "The d shells of Ca and Sc are wide enough to take in part of the neighbours' states, so their weight in the filled states and at the Fermi level can be too high.", "These states are calculated without spin–orbit coupling, which would split Pt 5d."], "values": {"filled_shells": {"Sc 3d": {"electrons_per_atom": 1.8, "centre_eV": -2.78, "lower_mark_eV": -5.4, "upper_mark_eV": -0.3}, "Pt 5d": {"electrons_per_atom": 9.1, "centre_eV": -3.65, "lower_mark_eV": -4.8, "upper_mark_eV": -2.5}, "Ga 4s": {"electrons_per_atom": 1.3, "centre_eV": -6.76, "lower_mark_eV": -8.4, "upper_mark_eV": -1.5}, "Ga 4p": {"electrons_per_atom": 2.5, "centre_eV": -3.2, "lower_mark_eV": -5.5, "upper_mark_eV": -0.4}}, "states_at_the_fermi_level_per_eV_per_atom": 0.48, "mean_states_per_eV_per_atom_in_ranges_from_the_fermi_level": {"−1.5 to 0 eV": 0.37, "−0.3 to 0 eV": 0.55, "0 to 0.3 eV": 0.52, "0 to 1.5 eV": 0.58}, "shares_at_the_fermi_level_percent": {"Sc 3d": 25, "Ga 4p": 23, "Pt 5d": 15, "Ca 3d": 14, "Ga 4s": 2, "the rest": 21}, "states_at_the_fermi_level_per_eV_per_atom_of_its_element": {"Ca 3d": 0.34, "Sc 3d": 0.6, "Pt 5d": 0.18, "Ga 4s": 0.048, "Ga 4p": 0.54}}, "structure": {"cell": {"a": 4.129, "c": 11.876}, "sites": [["Ca", "2a", 0, 0, 0], ["Sc", "2c", 0, 0.5, 0.25], ["Pt", "4e", 0, 0, 0.3891], ["Ga", "2d", 0, 0.5, 0.75]], "relaxed_in": "r²SCAN", "starting_structure": "a calculated one from the Alexandria database"}, "ground_state": {"method": "r²SCAN", "program": "our DFT code", "energy_above_hull_meV_per_atom": 69, "magnetic_order": "none"}, "notes_on_the_results": {"notes": ["Within 1.5 eV of the Fermi level the density of states, per eV and atom and averaged over about 0.1 eV, is highest (0.78) at +0.60 eV. Within 1.5 eV of the Fermi level it is lowest (0.16) at −1.05 eV."]}, "run_times": {"this_property": ["Our DFT code, r²SCAN single point with density of states, 2 runs (5 atoms, 9×9×9 k-mesh, 17×17×17 k-mesh for the density of states): 59 to 60 s each on 4 vCPUs (AMD EPYC).", "Of these, the runs added for the analysis of the shells (methods run: r²SCAN) used 3.9 vCPU-minutes.", "Of these, the runs added for the analysis of the Fermi level (methods run: r²SCAN) used 4.0 vCPU-minutes.", "A calculation may also rest on runs that weren't added for it."]}}